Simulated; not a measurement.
{"formula": "Ag3MnPd3O8", "space_group": "C2/m", "property": "electric field gradients and quadrupole couplings", "method": {"name": "r²SCAN", "program": "dft", "known_error": "In our tests on 74 crystals, none a known magnet or with a U, 83 quadrupole couplings lay typically 10% from the measured ones, but small ones can be far off, and in four salts with nearly degenerate d orbitals Fe's Mössbauer splittings were mostly 1.6 to 3 times too large."}, "notes": ["The gradients are for atoms at rest. Vzz is the tensor's principal value of largest size. A coupling is the size of eQVzz/h, for the isotope's tabulated quadrupole moment Q (Stone, IAEA, INDC(NDS)-0833, 2021). A site's number counts its element's sites in the structure's order.", "The gradients are those of the magnetic state, whose order, uneven filling of the orbitals or slight distortion can give a site a gradient or an asymmetry that the structure's symmetry forbids. Where it makes a site's atoms differ, the largest is given. An NQR line leaves out the hyperfine field of that order, which would split it.", "The remaining notes are on the crystal's structure and ground state.", "Without a U, r²SCAN can turn an insulating oxide or halide with moments into a metal.", "r²SCAN can give a metal moments that are too large, or that the real one lacks, and can choose the wrong order."], "caution": "Some of these results are doubtful; see the notes after them.", "values": {"sites": {"Ag1": {"Vzz_1e21_V_per_m2": -17.2, "asymmetry": 0.08}, "Ag2": {"Vzz_1e21_V_per_m2": -17.4, "asymmetry": 0.12}, "Mn": {"Vzz_1e21_V_per_m2": -2.55, "asymmetry": 0.89, "Vzz_axis": "at 13° to its shortest bond (to O)", "isotope": "55Mn", "quadrupole_coupling_size_MHz": 20.3, "highest_NQR_line_MHz": 5.48}, "Pd1": {"Vzz_1e21_V_per_m2": null}, "Pd2": {"Vzz_1e21_V_per_m2": null}, "O1": {"Vzz_1e21_V_per_m2": -3.59, "asymmetry": 0.26, "isotope": "17O", "quadrupole_coupling_size_MHz": 2.22, "highest_NQR_line_MHz": 0.658}, "O2": {"Vzz_1e21_V_per_m2": -6.17, "asymmetry": 0.13, "isotope": "17O", "quadrupole_coupling_size_MHz": 3.82, "highest_NQR_line_MHz": 1.14}, "O3": {"Vzz_1e21_V_per_m2": 3.93, "asymmetry": 0.93, "isotope": "17O", "quadrupole_coupling_size_MHz": 2.43, "highest_NQR_line_MHz": 0.65}}}, "structure": {"cell": {"a": 10.971, "b": 5.979, "c": 8.015, "beta": 129.15}, "sites": [["Ag", "2a", 0, 0, 0], ["Ag", "4e", 0.25, 0.25, 0], ["Mn", "2d", 0, 0.5, 0.5], ["Pd", "2c", 0, 0, 0.5], ["Pd", "4f", 0.25, 0.25, 0.5], ["O", "4i", 0.0967, 0, 0.3234], ["O", "4i", 0.414, 0, 0.6449], ["O", "8j", 0.1439, 0.2629, 0.6741]], "relaxed_in": "r²SCAN", "starting_structure": "a calculated one from the Alexandria database"}, "ground_state": {"method": "r²SCAN", "program": "dft", "energy_above_hull_meV_per_atom": 99, "magnetic_order": "ferrimagnetic", "kind_of_order_is_decided_in_this_method": false}, "notes_on_the_results": {"notes": ["In 10²¹ V/m², Vzz comes out as −8.83 (asymmetry 0.42) at Pd1 and −4.08 (asymmetry 0.49) at Pd2. That isn't given as a value, since it's what is left of large parts that cancel, on which our codes have disagreed.", "By Löwdin's projections, Mn's d orbitals hold 5.01 electrons, and dxy + dx²−y² − (dxz + dyz)/2 − dz² is −0.03, with z along the axis of Vzz. These counts move charge from anions to cations, so they compare only between sites with like neighbours, and to about 0.03 electron. A positive imbalance makes Vzz more positive, but uneven p orbitals, which aren't counted, often outweigh it.", "At Ag1, Ag2, O1, O2 and O3, a coarser mesh of k-points may change the gradient by up to a quarter, or by 0.04 × 10²¹ V/m² where it is small.", "Where the asymmetry is near 1, Vzz's sign and axis say little.", "The remaining notes are on the crystal's structure and ground state.", "The magnetic order is undecided, since the lowest states are too close to rank with confidence."]}, "run_times": {"this_property": ["r²SCAN single point with electric field gradients, 2 runs (15 atoms, spin-polarised): 57 s (486 k-points) and 84 s (900 k-points) on 16 vCPUs (AMD EPYC).", "r²SCAN single point (15 atoms, 576 k-points, spin-polarised): 63 s on 16 vCPUs (AMD EPYC).", "Together these used 54 vCPU-minutes."]}}